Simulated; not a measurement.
{"material": "amorphous Si₈₃Ca₁₇ oxynitride with 61% N", "family": "silicate glasses and oxynitrides", "design": {"base": "Si", "second": "Ca", "second_percent": 17, "third": null, "third_percent": 0, "fourth": null, "fourth_percent": 0, "nitrogen": 61}, "nominal_atomic_percent": {"Ca": 7.08, "N": 35.61, "O": 22.77, "Si": 34.55}, "method": "One cell of this glass, which learned potentials quenched from the melt and DFT then relaxed. One cell's values scatter about the glass's. Springs kept the hot anions from pairing. So fast a quench leaves more disorder than a real glass has, and the composition may really crystallise or unmix. VASP then calculated the cells in r²SCAN+rVV10 at one k-point, without spin. A cell counts as relaxed if no force is over 0.15 eV/Å. A learned potential proposes how the ions follow a strain or a field, and directions in which it slides are pinned. That can leave one cell's modulus a fifth too high. The moduli are Voigt's averages, an upper bound. Neighbours are counted within 1.32 times the cation's usual distance to its three nearest anions, and their means are over the cations. The mean bond length averages each kind of bond's median. The formation energy is from the elements' crystals and molecules, whose runs had their own cutoff and k-meshes, with no correction. The electrons' responses are plain r²SCAN's. The spectrum is of independent electrons on a finer mesh, with the empty bands raised by HSE06's shift. Tauc's line is fitted where α is 30,000 to 200,000 per cm, and no gap is given where it ends well below the cells' lowest transitions. The index is at 633 nm, from ε∞ in a finite field, with that spectrum's dispersion.", "check_against_measurements": {"summary": "Against measurements on dense films and bulk glasses of oxides and oxynitrides, this method's mean error, and its root-mean-square error in a change, were: density 1% low and 5% (45 cases); Young's modulus 18% low and 21% (29 cases); index 1% high and 3% (34 cases); dielectric constant κ 3% low and 37% (76 cases); Tauc gap 13% low and 23% (31 cases, and 1 with no value). Over amorphous materials of all sorts, they were 1% high and 2% for 50 bond lengths, and 1% high and 13% for 53 coordination numbers. No formation energy or thermal conductivity was compared.", "properties": {"density": {"bar": "met", "least_change_taken_as_resolved": "12%"}, "Young's modulus": {"bar": "missed, with an error in a change of 21% (23% among films), against a bar of 11% and 64% for predicting no change", "least_change_taken_as_resolved": "26%"}, "refractive index": {"bar": "missed, with an error in a change of 4.1% among films, against a bar of 3.5% and 19% for predicting no change", "least_change_taken_as_resolved": "7%"}, "dielectric constant κ": {"bar": "missed, with an error in a change of 37% (45% among films), against a bar of 15% and 90% for predicting no change", "least_change_taken_as_resolved": "45%"}, "Tauc gap": {"bar": "missed, with an error in a change of 23%, against a bar of 9% and 39% for predicting no change", "least_change_taken_as_resolved": "26%"}, "mean bond length": {"bar": "missed, with an error in a change of 2.7% among films, against a bar of 2% and 22% for predicting no change", "least_change_taken_as_resolved": "4%"}, "mean coordination number": {"bar": "missed, with an error in a change of 13% (15% among films), against a bar of 10% and 69% for predicting no change", "least_change_taken_as_resolved": "17%"}}}, "atoms_in_the_cell": {"Ca": 7, "N": 36, "O": 23, "Si": 35}, "density_g_per_cm3": 2.896, "youngs_modulus_gpa": 148.262, "mean_coordination": 4.262, "mean_bond_length_angstrom": 1.88, "formation_energy_ev_per_atom": -1.823, "static_dielectric_constant": 9.179, "refractive_index": 1.87, "tauc_gap_ev": 4.562, "bulk_modulus_gpa": 110.943, "shear_modulus_gpa": 58.039, "electronic_dielectric_constant": 3.407, "hse06_gap_between_levels_at_gamma_ev": 3.357, "failures": [], "structure_from_the_learned_potential": {"cubic_cell_side_angstrom": 10.732, "positions_angstrom": {"Ca": [[4.664, 7.338, 0.536], [1.64, 2.487, 5.212], [7.876, 2.017, 5.454], [4.98, 8.848, 7.823], [4.665, 0.344, 5.55], [10.014, 2.18, 2.7], [1.392, 4.937, 0.623]], "N": [[2.191, 1.018, 9.809], [0.583, 6.028, 2.391], [3.279, 10.405, 7.462], [5.629, 8.495, 5.396], [4.249, 4.692, 2.844], [0.232, 6.015, 5.262], [4.07, 3.114, 5.346], [4.823, 2.267, 2.616], [3.109, 8.882, 10.069], [6.406, 5.924, 10.013], [2.324, 2.893, 1.408], [9.737, 4.542, 0.222], [8.996, 4.691, 3.053], [8.399, 9.23, 7.462], [3.602, 0.401, 1.108], [9.975, 2.139, 9.22], [8.227, 6.842, 1.205], [9.138, 6.914, 6.524], [1.042, 9.002, 2.858], [5.088, 4.431, 7.826], [6.451, 0.228, 1.284], [10.335, 9.179, 5.336], [2.569, 5.289, 6.832], [4.833, 10.288, 3.474], [2.569, 6.842, 4.112], [7.739, 0.343, 9.438], [4.77, 5.807, 5.35], [7.132, 8.963, 2.932], [4.646, 3.858, 0.037], [4.173, 6.838, 8.726], [10.075, 4.793, 8.031], [9.184, 9.632, 1.756], [6.572, 6.891, 7.377], [9.352, 7.344, 3.614], [2.083, 7.737, 6.899], [8.717, 4.186, 5.655]], "O": [[0.489, 8.759, 0.212], [0.552, 3.716, 3.895], [8.604, 7.282, 9.209], [6.646, 3.172, 9.572], [6.588, 3.65, 4.2], [5.106, 10.505, 9.691], [6.654, 8.609, 10.415], [6.524, 0.588, 6.901], [0.492, 0.777, 4.104], [8.76, 1.647, 0.938], [1.144, 3.6, 9.557], [2.444, 7.264, 1.247], [0.758, 0.521, 1.28], [8.113, 0.905, 3.521], [2.118, 9.922, 5.283], [4.283, 2.015, 8.409], [7.226, 4.333, 1.305], [1.645, 6.695, 9.495], [4.926, 7.397, 2.961], [9.167, 0.682, 6.919], [0.576, 9.962, 7.609], [7.138, 6.225, 4.597], [1.663, 1.927, 7.565]], "Si": [[6.087, 6.897, 5.663], [10.173, 4.034, 9.435], [8.795, 1.448, 10.15], [8.71, 5.137, 1.41], [7.838, 4.768, 4.354], [4.11, 4.544, 6.347], [4.959, 0.596, 2.19], [10.613, 5.172, 3.634], [7.784, 10.505, 2.424], [3.929, 3.414, 1.621], [2.968, 1.107, 8.203], [9.853, 7.523, 5.115], [0.14, 9.692, 1.524], [6.554, 10.314, 10.479], [7.58, 7.174, 10.43], [2.639, 6.584, 8.102], [1.56, 7.306, 2.736], [9.875, 9.889, 6.803], [5.045, 3.257, 9.071], [0.921, 2.078, 9.053], [8.16, 7.558, 7.669], [1.882, 6.454, 5.676], [8.506, 8.064, 2.441], [4.12, 6.17, 3.765], [4.973, 3.43, 3.892], [9.658, 5.251, 6.546], [7.789, 0.065, 7.709], [3.574, 10.39, 10.343], [5.568, 5.983, 8.452], [2.173, 1.33, 0.905], [1.98, 9.452, 6.859], [6.338, 4.34, 0.009], [0.787, 9.945, 4.299], [1.842, 7.964, 10.552], [5.627, 8.823, 3.724]]}}, "structure_relaxed_by_dft": {"cubic_cell_side_angstrom": 10.699, "positions_angstrom": {"Ca": [[4.646, 7.27, 0.534], [1.653, 2.483, 5.17], [7.852, 2.019, 5.425], [4.914, 8.778, 7.849], [4.638, 0.343, 5.548], [9.999, 2.197, 2.674], [1.396, 4.941, 0.615]], "N": [[2.16, 1.002, 9.768], [0.61, 5.992, 2.382], [3.264, 10.363, 7.446], [5.584, 8.475, 5.398], [4.223, 4.692, 2.824], [0.232, 5.998, 5.262], [4.067, 3.086, 5.327], [4.806, 2.275, 2.592], [3.121, 8.835, 10.0], [6.406, 5.886, 9.985], [2.303, 2.893, 1.398], [9.722, 4.521, 0.246], [8.961, 4.669, 3.054], [8.351, 9.22, 7.41], [3.581, 0.394, 1.109], [9.937, 2.145, 9.195], [8.191, 6.821, 1.216], [9.114, 6.914, 6.512], [1.056, 8.987, 2.829], [5.095, 4.393, 7.788], [6.426, 0.216, 1.286], [10.303, 9.17, 5.299], [2.566, 5.251, 6.807], [4.826, 10.277, 3.476], [2.561, 6.835, 4.106], [7.712, 0.331, 9.407], [4.76, 5.774, 5.325], [7.129, 8.942, 2.969], [4.635, 3.833, 0.02], [4.148, 6.752, 8.737], [10.058, 4.811, 8.022], [9.154, 9.593, 1.754], [6.542, 6.875, 7.366], [9.372, 7.279, 3.588], [2.1, 7.701, 6.894], [8.68, 4.188, 5.667]], "O": [[0.487, 8.733, 0.195], [0.537, 3.716, 3.899], [8.578, 7.277, 9.184], [6.646, 3.139, 9.538], [6.566, 3.65, 4.189], [5.082, 10.485, 9.655], [6.612, 8.578, 10.367], [6.503, 0.64, 6.872], [0.516, 0.791, 4.068], [8.726, 1.632, 0.945], [1.156, 3.6, 9.518], [2.443, 7.234, 1.226], [0.733, 0.531, 1.257], [8.104, 0.919, 3.508], [2.123, 9.873, 5.262], [4.261, 2.0, 8.383], [7.201, 4.298, 1.317], [1.618, 6.66, 9.463], [4.915, 7.389, 2.946], [9.151, 0.7, 6.886], [0.565, 9.911, 7.595], [7.125, 6.225, 4.594], [1.652, 1.93, 7.517]], "Si": [[6.058, 6.882, 5.655], [10.142, 4.032, 9.415], [8.755, 1.448, 10.122], [8.679, 5.117, 1.418], [7.815, 4.76, 4.356], [4.105, 4.509, 6.324], [4.944, 0.604, 2.185], [10.569, 5.182, 3.63], [7.764, 10.481, 2.418], [3.909, 3.411, 1.603], [2.944, 1.1, 8.168], [9.824, 7.514, 5.101], [0.136, 9.671, 1.507], [6.524, 10.282, 10.446], [7.556, 7.15, 10.405], [2.623, 6.521, 8.086], [1.56, 7.289, 2.72], [9.839, 9.863, 6.773], [5.035, 3.235, 9.038], [0.913, 2.077, 9.015], [8.126, 7.553, 7.648], [1.884, 6.431, 5.664], [8.486, 8.036, 2.458], [4.107, 6.163, 3.753], [4.955, 3.428, 3.872], [9.642, 5.254, 6.533], [7.762, 0.089, 7.675], [3.557, 10.348, 10.318], [5.562, 5.938, 8.431], [2.157, 1.33, 0.899], [1.974, 9.411, 6.841], [6.329, 4.307, 0.013], [0.8, 9.924, 4.27], [1.838, 7.939, 10.502], [5.607, 8.81, 3.727]]}}, "run_times": ["melt and quench on the learned potential PET-MAD-S 1.6 (with VASP's single points, to correct its pressure), 6 runs (96 to 101 atoms): 5,778 to 6,545 s each on 4 vCPUs (AMD EPYC).", "r²SCAN+rVV10 relaxation in VASP, 6 runs (96 to 101 atoms): 216 to 523 s each on 16 vCPUs (AMD EPYC, Intel Xeon).", "r²SCAN response to a field in VASP, 4 runs (101 atoms): 844 to 1,541 s each on 16 vCPUs (AMD EPYC, Intel Xeon).", "r²SCAN+rVV10 force constants in VASP, 4 runs (101 atoms): 485 to 523 s each on 16 vCPUs (AMD EPYC).", "r²SCAN+rVV10 elastic constants in VASP, 6 runs (96 to 101 atoms): 694 to 1,055 s each on 16 vCPUs (AMD EPYC, Intel Xeon).", "HSE06 levels in VASP, 4 runs (101 atoms): 98 to 147 s each on 16 vCPUs (AMD EPYC, Intel Xeon).", "r²SCAN optical spectrum in VASP, 4 runs (101 atoms): 496 to 603 s each on 16 vCPUs (AMD EPYC)."]}